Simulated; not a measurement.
{"material": "amorphous La₅₁Ti₃₂Al₁₇ oxide", "family": "optical oxide films and glasses", "design": {"base": "La", "second": "Al", "second_percent": 17, "third": "Ti", "third_percent": 32, "fourth": null, "fourth_percent": 0}, "nominal_atomic_percent": {"Al": 6.39, "La": 19.17, "O": 62.41, "Ti": 12.03}, "method": "One cell of this glass, which learned potentials quenched from the melt and DFT then relaxed. One cell's values scatter about the glass's. Springs kept the hot anions from pairing. So fast a quench leaves more disorder than a real glass has, and the composition may really crystallise or unmix. VASP then calculated the cells in r²SCAN+rVV10 at one k-point, without spin. A cell counts as relaxed if no force is over 0.15 eV/Å. A learned potential proposes how the ions follow a strain or a field, and directions in which it slides are pinned. That can leave one cell's modulus a fifth too high. The moduli are Voigt's averages, an upper bound. Neighbours are counted within 1.32 times the cation's usual distance to its three nearest anions, and their means are over the cations. The mean bond length averages each kind of bond's median. The formation energy is from the elements' crystals and molecules, whose runs had their own cutoff and k-meshes, with no correction. The electrons' responses are plain r²SCAN's. The spectrum is of independent electrons on a finer mesh, with the empty bands raised by HSE06's shift. Tauc's line is fitted where α is 30,000 to 200,000 per cm, and no gap is given where it ends well below the cells' lowest transitions. The index is at 633 nm, from ε∞ in a finite field, with that spectrum's dispersion.", "check_against_measurements": {"summary": "Against measurements on dense films and bulk glasses of oxides and oxynitrides, this method's mean error, and its root-mean-square error in a change, were: density 1% low and 5% (45 cases); Young's modulus 18% low and 21% (29 cases); index 1% high and 3% (34 cases); dielectric constant κ 3% low and 37% (76 cases); Tauc gap 13% low and 23% (31 cases, and 1 with no value). Over amorphous materials of all sorts, they were 1% high and 2% for 50 bond lengths, and 1% high and 13% for 53 coordination numbers. No formation energy or thermal conductivity was compared.", "properties": {"density": {"bar": "met", "least_change_taken_as_resolved": "12%"}, "Young's modulus": {"bar": "missed, with an error in a change of 21% (23% among films), against a bar of 11% and 64% for predicting no change", "least_change_taken_as_resolved": "26%"}, "refractive index": {"bar": "missed, with an error in a change of 4.1% among films, against a bar of 3.5% and 19% for predicting no change", "least_change_taken_as_resolved": "7%"}, "dielectric constant κ": {"bar": "missed, with an error in a change of 37% (45% among films), against a bar of 15% and 90% for predicting no change", "least_change_taken_as_resolved": "57%"}, "Tauc gap": {"bar": "missed, with an error in a change of 23%, against a bar of 9% and 39% for predicting no change", "least_change_taken_as_resolved": "26%"}, "mean bond length": {"bar": "missed, with an error in a change of 2.7% among films, against a bar of 2% and 22% for predicting no change", "least_change_taken_as_resolved": "4%"}, "mean coordination number": {"bar": "missed, with an error in a change of 13% (15% among films), against a bar of 10% and 69% for predicting no change", "least_change_taken_as_resolved": "17%"}}}, "known_limit": "In the comparison with measurements, five of nine films with much La or Zr had a calculated κ of 1.6 to 1.8 times the measured one, though two of LaLuO₃ had a third too little. So a rise in κ that comes from adding either may not be real.", "atoms_in_the_cell": {"Al": 7, "La": 19, "O": 63, "Ti": 12}, "density_g_per_cm3": 5.286, "youngs_modulus_gpa": 96.45, "mean_coordination": 6.342, "mean_bond_length_angstrom": 2.278, "formation_energy_ev_per_atom": -3.568, "static_dielectric_constant": 20.717, "refractive_index": 2.08, "tauc_gap_ev": 4.553, "bulk_modulus_gpa": 93.194, "shear_modulus_gpa": 36.327, "electronic_dielectric_constant": 4.173, "hse06_gap_between_levels_at_gamma_ev": 4.349, "failures": [], "structure_from_the_learned_potential": {"cubic_cell_side_angstrom": 11.166, "positions_angstrom": {"Al": [[1.677, 4.655, 10.219], [4.438, 7.545, 3.012], [0.978, 2.834, 5.23], [11.06, 2.515, 9.898], [1.512, 6.886, 0.604], [3.699, 1.383, 4.83], [5.772, 0.985, 0.542]], "La": [[6.368, 2.402, 6.336], [4.554, 10.617, 8.22], [4.419, 6.604, 10.353], [8.479, 8.035, 9.14], [6.82, 2.87, 2.814], [10.111, 4.387, 7.627], [10.202, 8.773, 2.552], [3.238, 3.464, 1.558], [9.581, 0.31, 6.211], [7.208, 3.365, 10.107], [1.182, 6.149, 4.155], [7.827, 6.254, 4.662], [10.119, 5.02, 0.809], [2.178, 9.649, 5.266], [1.532, 7.994, 8.772], [7.02, 9.411, 0.964], [3.09, 10.161, 1.495], [5.899, 10.274, 4.387], [0.308, 1.39, 1.935]], "O": [[10.204, 0.021, 3.795], [2.552, 1.304, 1.641], [5.423, 2.674, 0.836], [10.406, 2.648, 5.644], [3.304, 5.14, 3.548], [5.2, 9.063, 2.434], [6.707, 7.16, 7.046], [8.94, 8.942, 6.031], [11.015, 1.41, 8.259], [3.509, 3.652, 7.255], [5.294, 1.958, 8.736], [9.3, 10.453, 9.29], [9.21, 2.405, 2.585], [2.666, 1.058, 8.669], [7.751, 3.618, 7.732], [0.746, 10.133, 9.652], [9.542, 3.476, 9.987], [6.697, 9.729, 9.348], [8.414, 5.811, 8.662], [0.695, 3.474, 0.288], [10.501, 7.862, 8.105], [5.355, 7.049, 4.483], [0.197, 8.326, 4.599], [3.22, 3.529, 10.273], [1.213, 4.394, 6.027], [2.587, 5.491, 0.517], [6.801, 7.159, 11.058], [7.219, 1.053, 10.638], [6.575, 0.522, 2.078], [2.518, 9.895, 7.614], [9.915, 5.193, 3.3], [7.535, 0.593, 7.467], [2.552, 5.755, 8.912], [5.727, 5.04, 9.055], [0.453, 6.148, 10.502], [9.84, 6.25, 5.924], [4.683, 2.856, 4.315], [4.92, 6.546, 1.595], [0.413, 6.89, 1.948], [7.923, 7.174, 2.377], [6.15, 5.024, 3.239], [2.806, 8.074, 3.41], [0.651, 3.29, 3.54], [0.274, 10.295, 6.71], [0.82, 3.761, 8.897], [0.539, 10.132, 1.286], [1.49, 6.967, 6.608], [4.62, 9.16, 6.035], [2.555, 8.136, 11.116], [4.759, 0.722, 6.1], [9.584, 8.687, 0.088], [8.149, 3.802, 4.706], [10.805, 1.069, 10.902], [7.568, 0.975, 4.534], [3.812, 6.0, 6.093], [3.69, 11.065, 3.824], [4.314, 7.861, 8.302], [4.822, 10.791, 0.047], [7.646, 4.605, 0.972], [2.034, 1.484, 5.328], [6.122, 4.817, 6.021], [7.958, 9.703, 3.262], [9.153, 10.91, 1.301]], "Ti": [[10.507, 10.362, 10.937], [1.088, 0.049, 8.214], [3.614, 2.638, 8.755], [8.571, 0.259, 2.988], [7.707, 0.035, 9.17], [4.925, 7.487, 6.62], [10.408, 7.983, 6.262], [4.78, 5.015, 4.557], [6.872, 5.337, 7.742], [2.475, 5.254, 7.128], [9.779, 3.512, 3.969], [6.764, 6.159, 1.471]]}}, "structure_relaxed_by_dft": {"cubic_cell_side_angstrom": 11.148, "positions_angstrom": {"Al": [[1.705, 4.612, 10.205], [4.372, 7.51, 2.983], [0.939, 2.88, 5.256], [11.088, 2.489, 9.797], [1.511, 6.856, 0.56], [3.666, 1.391, 4.859], [5.781, 0.998, 0.532]], "La": [[6.389, 2.434, 6.305], [4.625, 10.507, 8.151], [4.421, 6.6, 10.344], [8.505, 8.136, 8.9], [6.828, 2.862, 2.764], [10.136, 4.708, 7.756], [10.127, 8.712, 2.452], [3.23, 3.457, 1.597], [9.625, 0.369, 6.304], [7.253, 3.398, 10.069], [1.171, 6.216, 4.181], [7.787, 6.203, 4.625], [10.127, 4.98, 0.831], [2.078, 9.605, 5.241], [1.597, 7.943, 8.651], [7.005, 9.419, 0.922], [3.078, 10.158, 1.457], [5.833, 10.303, 4.317], [0.261, 1.389, 1.913]], "O": [[10.213, 0.103, 3.847], [2.515, 1.302, 1.632], [5.403, 2.678, 0.83], [10.364, 2.735, 5.684], [3.244, 5.148, 3.535], [5.161, 9.017, 2.409], [6.674, 7.157, 6.987], [8.996, 8.984, 6.49], [11.093, 1.385, 8.23], [3.681, 3.366, 7.282], [5.41, 1.818, 8.883], [9.299, 10.541, 9.216], [9.207, 2.46, 2.576], [2.738, 0.947, 8.835], [7.778, 3.737, 7.664], [0.724, 10.017, 9.619], [9.589, 3.492, 9.895], [6.719, 9.774, 9.32], [8.275, 5.864, 8.804], [0.712, 3.44, 0.246], [10.566, 7.382, 8.079], [5.231, 6.984, 4.484], [11.102, 8.399, 4.465], [3.245, 3.477, 10.292], [1.249, 4.449, 6.067], [2.598, 5.466, 0.484], [6.714, 7.2, 11.038], [7.298, 1.087, 10.711], [6.544, 0.508, 2.094], [2.544, 9.902, 7.581], [9.845, 5.211, 3.297], [7.576, 0.723, 7.479], [2.586, 5.697, 8.849], [5.66, 4.964, 9.036], [0.467, 6.072, 10.446], [9.819, 6.269, 5.825], [4.638, 2.87, 4.302], [4.869, 6.496, 1.589], [0.4, 6.825, 1.897], [7.877, 7.179, 2.36], [6.1, 5.007, 3.207], [2.741, 8.068, 3.36], [0.635, 3.318, 3.555], [0.272, 10.236, 6.777], [0.935, 3.732, 8.818], [0.539, 10.103, 1.24], [1.392, 7.525, 6.308], [4.633, 9.107, 5.998], [2.564, 8.101, 11.054], [4.772, 0.728, 6.096], [9.47, 8.733, 11.132], [8.069, 3.798, 4.683], [10.794, 1.068, 10.84], [7.537, 0.997, 4.534], [3.65, 5.898, 6.16], [3.628, 11.075, 3.824], [4.29, 7.834, 8.263], [4.858, 10.759, 0.045], [7.647, 4.626, 0.93], [2.019, 1.55, 5.4], [6.013, 4.85, 6.018], [7.964, 9.674, 3.336], [9.169, 10.907, 1.338]], "Ti": [[10.477, 10.358, 10.904], [1.144, 11.132, 8.237], [3.728, 2.453, 8.908], [8.581, 0.239, 3.062], [7.7, 0.13, 9.178], [4.869, 7.419, 6.558], [10.469, 7.964, 6.263], [4.737, 4.97, 4.517], [6.818, 5.363, 7.752], [2.635, 4.822, 7.233], [9.744, 3.54, 3.991], [6.729, 6.169, 1.437]]}}, "run_times": ["melt and quench on the learned potential PET-MAD-S 1.6 (with VASP's single points, to correct its pressure), 6 runs (101 to 104 atoms): 5,690 to 7,862 s each on 4 vCPUs (AMD EPYC, Intel Xeon).", "r²SCAN+rVV10 relaxation in VASP, 6 runs (101 to 104 atoms): 678 to 3,840 s each on 16 vCPUs (AMD EPYC, Intel Xeon).", "r²SCAN response to a field in VASP, 4 runs (101 to 104 atoms): 2,315 to 5,054 s each on 16 vCPUs (AMD EPYC, Intel Xeon).", "r²SCAN+rVV10 force constants in VASP, 4 runs (101 to 104 atoms): 953 to 1,773 s each on 16 vCPUs (AMD EPYC, Intel Xeon).", "r²SCAN+rVV10 elastic constants in VASP, 6 runs (101 to 104 atoms): 1,427 to 3,590 s each on 16 vCPUs (AMD EPYC, Intel Xeon).", "HSE06 levels in VASP, 4 runs (101 to 104 atoms): 304 to 617 s each on 16 vCPUs (AMD EPYC, Intel Xeon).", "r²SCAN optical spectrum in VASP, 4 runs (101 to 104 atoms): 1,102 to 1,531 s each on 16 vCPUs (AMD EPYC, Intel Xeon)."]}